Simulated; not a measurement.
{"step": "H in the N vacancy → the vacancy + H on a nearby anion, in a cell of charge +2", "site": "a vacancy of N", "place": "5.3 Å into the amorphous Si₃N₄ from interface 2, the N face, (000-1), of Al₀.₂₅Ga₀.₇₅N under Si₃N₄", "stack": "Si₃N₄ on the polar faces of Al₀.₂₅Ga₀.₇₅N", "series": ["the step H in the N vacancy → the vacancy + H on a nearby anion, in a cell of charge +2, at the N vacancy of amorphous Si₃N₄ in a stack of Si₃N₄ on the polar faces of Al₀.₂₅Ga₀.₇₅N, by its depth at interface 2, the N face, (000-1), of Al₀.₂₅Ga₀.₇₅N under Si₃N₄", "H in the N vacancy → the vacancy + H on a nearby anion, in a cell of charge +2, at the vacancy that N245 leaves in a stack of Si₃N₄ on the polar faces of Al₀.₂₅Ga₀.₇₅N, and in stacks of the same bonding, by the channel's share of Al"], "model": "The clean cell has 292 atoms and is 11.5 × 11.5 Å in the plane. It repeats 12 Å of Al₀.₂₅Ga₀.₇₅N and 11 Å of amorphous Si₃N₄, with no vacuum. In the plane the Al₀.₂₅Ga₀.₇₅N has r²SCAN's lattice constant of GaN (a = 3.184 Å). About a quarter of each plane's cations are Al, at random, but its band edges are an ordered alloy's. The film is one small network of about 3.0 g/cm³, which stands in for the glass. 10% of its atoms are H, which its band edges and permittivity leave out. Interface 1 has ten Ga–N and three Al–N bonds to the film. Interface 2 has seven N–Si bonds to the film, with three threefold N atoms left unbonded to it. Both faces' bonding was chosen by counting electrons, to fill every bond and to offset the crystal's polarisation. In r²SCAN the highest filled level, which lies mostly on N in the film, is 0.5 eV over the channel's valence edge. The cell has one twofold N atom, five fourfold N atoms and one fivefold Si atom. The cell has the bonds of a model of Si₃N₄ on the polar faces of GaN. That is one of 48 networks that were annealed by switching bonds under a model of springs, with 21 H atoms on chosen sorts of site. The learned potential PET-MAD relaxed the lowest, and r²SCAN chose among eight for a low energy, a clean gap, a small field in the channel and a usual density. The cell was aged until 47 anneals and pushes with PET-MAD proposed nothing that r²SCAN put 0.01 eV lower. r²SCAN then relaxed its atoms and its period. A real interface has many local structures, and this is only one.", "method": "Plane-wave PAW DFT in our DFT code, with waves that fade out about a cutoff of 510 eV and end at 561, the one k-point (¼, ¼, ¼) and 0.01 eV of Gaussian smearing. A model of springs sketched routes for this step, with its possible partners and the sides from which they meet. A learned potential followed those, and proposed 4 routes. The meta-GGA r²SCAN took a single point at each one's top, and relaxed the ends of each, with all atoms free in a fixed lattice. It ran a climbing-image nudged elastic band of five inner images on 3 of them, and the one with about the lowest top is given, with a preference for the named bonds and for low ends. The screened hybrid HSE06 then relaxed that route's ends and band again. The values in the double range-separated hybrid HISS are single points on HSE06's structures. A charge's periodic images are removed by this study's own solution of Komsa and Pasquarello's model for layered dielectrics. A band edge is the bulk's in the same functional, lined up by the potential in its layer. Every functional's start, top and end were solved with a search for lower electronic states. This is one step at one site of one model, and another mechanism can be lower. The energies have no vibrations, tunnelling or temperature.", "known_errors": "Against 10 measured activation energies of H₂'s reaction with dangling bonds and of the H's loss, with zero-point terms, HSE06 was 0.35 eV off on average (16% of their size). That missed our marks, but beat predicting no change between like cases. The others' mean misses were: HISS 0.36 eV (17%), r²SCAN 0.39 eV (18%). At the Si and Ge of a channel, its barriers counted from H₂ in the gas were on average 0.33 eV too low (21%), and its energies to free an H atom 0.48 eV too high (18%). Some of the measured barriers count from H₂ dissolved in the oxide, which could move that first error by 0.1 eV (6%) either way. Those are all in Si, SiGe, SiC or SiO₂, and no other material's, passivant's or step's energy was checked. In 162 cases drawn at random, a wider search from another seed found a top over 0.1 eV lower in r²SCAN for 11, by up to 1.05 eV (65% of its barrier). In 124 cases, VASP's r²SCAN barrier on the same structures differed by 0.01 eV on average (0.9%).", "notes": ["In r²SCAN another route's end, with the products placed otherwise, lies 0.18 eV under this one's, so the barrier from there is that much higher."], "conventions": "The reaction energy is the end's less the start's. Each is this route's own local minimum, with the reactants or the products side by side, and their lowest form can lie well under it. Atoms keep their numbers in the clean stack, but for added ones and the site's own H, which follow those, and z runs across the layers. Each near atom is given in one periodic image, so a bond may cross the cell's edge. An IAO charge is an atom's charge in our DFT code's intrinsic atomic orbitals. This thin cell's gap is wider than the bulk's, so it can hold a carrier on atoms that it would leave in a thick layer.", "bonds_in_HSE06": {"broken": ["Si206–H293", "Si233–H293"], "formed": ["Si224–Si233", "N288–H293"]}, "barrier_eV": {"HSE06": 1.77, "HISS": 1.85, "r²SCAN": 1.83}, "reverse_barrier_eV": {"HSE06": 1.39, "HISS": 1.48, "r²SCAN": 1.28}, "reaction_energy_eV": {"HSE06": 0.39, "HISS": 0.37, "r²SCAN": 0.55}, "agreement_of_the_functionals": {"spread_of_the_barrier": "0.08 eV, or 5% of HSE06's barrier", "all_give_the_reaction_energy_one_sign": true}, "paths": {"HSE06": {"distance_along_it_angstrom": [0.0, 1.03, 2.08, 3.26, 3.79, 5.07, 6.26], "uncorrected_energy_eV": [0.0, 0.56, 1.78, 0.76, 0.6, 0.71, 0.43], "lengths_angstrom": {"Si206–H293": [1.65, 1.65, 1.88, 2.58, 2.82, 3.01, 3.1], "Si224–Si233": [3.27, 3.12, 3.01, 2.84, 2.7, 2.81, 2.33], "Si224–H293": [2.9, 2.7, 2.24, 2.2, 2.3, 2.33, 2.29], "Si233–H293": [1.74, 1.69, 1.9, 2.81, 2.98, 3.42, 3.34], "N288–H293": [3.01, 2.58, 1.41, 1.01, 1.01, 1.01, 1.02]}}, "r²SCAN": {"distance_along_it_angstrom": [0.0, 1.01, 2.04, 2.74, 3.48, 4.34, 4.93], "uncorrected_energy_eV": [0.0, 0.53, 1.83, 1.15, 0.85, 0.72, 0.59], "lengths_angstrom": {"Si206–H293": [1.64, 1.64, 1.9, 2.3, 2.77, 2.94, 3.04], "Si224–Si233": [3.32, 3.12, 3.03, 2.97, 2.87, 2.48, 2.35], "Si224–H293": [2.97, 2.71, 2.24, 2.12, 2.24, 2.26, 2.29], "Si233–H293": [1.74, 1.7, 1.95, 2.48, 3.09, 3.31, 3.34], "N288–H293": [3.01, 2.58, 1.41, 1.03, 1.01, 1.01, 1.02]}}}, "hydrogen's_vibrations_in_r²SCAN": {"moving_atoms_with_all_others_held": ["H293"], "harmonic_modes_per_cm": {"start": [941, 1256, 1397], "top": ["1248i", 1136, 1254], "end": [825, 1140, 3320]}, "zero_point_energy_to_add_eV": {"barrier": {"H": -0.075, "D": -0.053}, "reverse_barrier": {"H": -0.179, "D": -0.127}, "reaction_energy": {"H": 0.105, "D": 0.074}}}, "rates": {"about": "Estimates as (kT/h) exp(−barrier/kT), with any zero-point term above, and with no entropy or tunnelling. They are for atoms that already lie as at that end, so the supply of a reactant isn't in them. A barrier under 0.15 eV has none, nor has a path with no top between its ends, or an end that is held or that lies over a dip. The isotope ratio is from the harmonic partition functions of the modes above. An error of 0.1 eV is a factor of 18 at 125 °C, and of 6 at 400 °C.", "forward at 125 °C": {"log10_per_second": {"HSE06": -8.5, "HISS": -9.5, "r²SCAN": -9.3}, "spread_in_decades": 1.0, "rate_over_that_with_D_for_every_moving_H": 2.0}, "forward at 400 °C": {"log10_per_second": {"HSE06": 0.5, "HISS": -0.1, "r²SCAN": 0.0}, "spread_in_decades": 0.6, "rate_over_that_with_D_for_every_moving_H": 1.6}, "reverse at 125 °C": {"log10_per_second": {"HSE06": -2.4, "HISS": -3.5, "r²SCAN": -1.0}, "spread_in_decades": 2.5, "rate_over_that_with_D_for_every_moving_H": 4.8}, "reverse at 400 °C": {"log10_per_second": {"HSE06": 4.1, "HISS": 3.4, "r²SCAN": 4.9}, "spread_in_decades": 1.5, "rate_over_that_with_D_for_every_moving_H": 2.6}}, "electrons_in_HSE06": {"gap of Al₀.₂₅Ga₀.₇₅N, eV": 3.72, "start": {"iao_charges": {"H293": -0.17, "Si233": 1.4, "Si206": 1.39, "Si224": 1.4, "N288": -1.02}, "localised orbitals over the valence edge of Al₀.₂₅Ga₀.₇₅N": [{"eV": 2.82, "spin": "both", "filling": 0.0, "largest_shares": {"Si233": 0.2, "H293": 0.19, "Si206": 0.1, "Si224": 0.07}}]}, "top": {"iao_charges": {"H293": 0.1, "Si233": 1.22, "Si206": 1.19, "Si224": 1.42, "N288": -1.04}, "localised orbitals over the valence edge of Al₀.₂₅Ga₀.₇₅N": [{"eV": 3.28, "spin": "both", "filling": 0.0, "largest_shares": {"Si227": 0.31, "Si224": 0.09, "N288": 0.07, "N271": 0.07}}]}, "end": {"iao_charges": {"H293": 0.28, "Si233": 1.03, "Si206": 1.47, "Si224": 1.11, "N288": -0.87}, "localised orbitals over the valence edge of Al₀.₂₅Ga₀.₇₅N": [{"eV": 2.57, "spin": "both", "filling": 0.0, "largest_shares": {"Si206": 0.36, "Si233": 0.08, "N275": 0.07, "Si224": 0.06}}]}}, "ends_in_HSE06": {"start": [{"atom": "H293", "bonds_angstrom": {"Si206": 1.652, "Si233": 1.736}, "bond_angles_degrees": [115.3]}, {"atom": "Si233", "bonds_angstrom": {"N260": 1.675, "N279": 1.682, "N287": 1.7, "H293": 1.736}, "bond_angles_degrees": [89.9, 95.6, 106.8, 114.3, 119.1, 128.9]}, {"atom": "Si206", "bonds_angstrom": {"H293": 1.652, "N286": 1.681, "N275": 1.722, "N264": 1.773}, "bond_angles_degrees": [94.5, 103.4, 110.4, 112.0, 112.4, 122.4]}, {"atom": "Si224", "bonds_angstrom": {"N288": 1.689, "N175": 1.729, "N265": 1.739}, "bond_angles_degrees": [110.5, 122.5, 123.0]}, {"atom": "N288", "bonds_angstrom": {"Si224": 1.689, "Si227": 1.895, "Si190": 1.908}, "bond_angles_degrees": [103.7, 107.9, 148.2]}], "end": [{"atom": "H293", "bonds_angstrom": {"N288": 1.019}}, {"atom": "Si233", "bonds_angstrom": {"N260": 1.717, "N279": 1.726, "N287": 1.755, "Si224": 2.331}, "bond_angles_degrees": [93.5, 94.6, 100.3, 102.6, 123.6, 146.6]}, {"atom": "Si206", "bonds_angstrom": {"N286": 1.661, "N275": 1.694, "N264": 1.736}, "bond_angles_degrees": [114.0, 116.1, 127.1]}, {"atom": "Si224", "bonds_angstrom": {"N265": 1.76, "N175": 1.813, "N288": 1.813, "Si233": 2.331}, "bond_angles_degrees": [87.3, 100.8, 104.2, 118.1, 119.6, 121.4]}, {"atom": "N288", "bonds_angstrom": {"H293": 1.019, "Si224": 1.813, "Si190": 1.933, "Si227": 2.2}, "bond_angles_degrees": [84.2, 94.6, 100.5, 104.2, 109.1, 149.8]}]}, "near_atoms_in_HSE06_angstrom": {"start": {"H293": [-0.43, 0.44, -0.5], "N288": [1.65, -0.21, 1.57], "Si206": [-0.52, -0.54, -1.82], "Si233": [-1.82, 0.41, 0.54], "Si224": [1.04, 1.34, 1.84], "Si190": [0.25, -1.46, 1.88], "N279": [-1.31, -1.06, 1.18], "N286": [1.0, -0.94, -2.41], "N264": [-1.34, -1.99, -1.2], "N265": [1.11, 2.6, 0.64], "Si234": [2.5, -0.77, -1.61], "N260": [-2.38, 1.6, 1.58], "N275": [-1.32, 0.62, -2.8], "N287": [-2.96, 0.28, -0.71], "N239": [3.13, 0.52, -0.69], "N283": [2.56, -2.13, -0.56], "N258": [0.4, -3.08, 1.22], "N255": [-1.95, 2.66, -0.77], "Si225": [-2.59, 1.44, -1.91], "N175": [-0.15, 1.31, 3.1], "N254": [-0.15, -1.31, 3.57], "Si232": [1.75, -3.41, 0.17], "Si227": [3.43, 0.11, 0.99], "H176": [-0.7, 2.17, 2.99], "N171": [-0.95, 3.76, 1.87], "Si216": [0.77, 3.97, 1.8], "N256": [2.19, 3.64, 2.86]}, "top, those over 0.1 Å from the start": {"H293": [0.0, 0.0, 0.0], "N288": [0.82, -0.25, 1.12], "Si206": [-0.59, -0.56, -1.7], "Si233": [-1.84, 0.23, 0.43], "Si224": [0.67, 1.28, 1.71], "Si190": [-0.12, -1.57, 1.8], "N279": [-1.7, -1.27, 1.22], "N264": [-1.43, -2.07, -1.2], "N260": [-2.24, 1.48, 1.52], "N287": [-3.06, 0.25, -0.78], "N258": [0.27, -3.15, 1.18], "N175": [-0.08, 1.35, 3.27], "Si227": [3.86, 0.24, 0.84], "H176": [-0.52, 2.27, 3.35], "N256": [2.29, 3.73, 2.84]}, "end, those over 0.1 Å from the start": {"H293": [1.44, -0.62, 0.37], "N288": [1.42, -0.31, 1.35], "Si206": [-0.56, -0.71, -1.99], "Si233": [-1.69, 0.49, 0.68], "Si224": [0.44, 1.21, 1.31], "Si190": [0.08, -1.59, 1.9], "N279": [-1.41, -1.13, 1.2], "N260": [-2.52, 1.66, 1.63], "N287": [-2.84, 0.28, -0.63], "N258": [0.33, -3.16, 1.19], "N175": [-0.18, 1.25, 3.02], "Si227": [3.53, 0.19, 0.98], "N256": [2.25, 3.73, 2.85]}}, "other_routes_in_r²SCAN": ["Its top lies 1.68 eV under the given one's, and in it Si222–N237 also breaks, Si223–N268 also breaks and Si216–N268 also forms.", "Its top lies 0.04 eV over the given one's."], "run_times": ["r²SCAN relaxation in our DFT code (292 atoms): 58 s on 16 vCPUs (AMD EPYC).", "r²SCAN single point with a search for lower states in our DFT code, 4 runs (292 atoms): 137 to 555 s each on 16 vCPUs (AMD EPYC, Intel Xeon).", "sketches of the reaction's routes from a model of springs: 8 s on 2 vCPUs (AMD EPYC).", "searches for saddles and their ends with a learned potential, and not DFT (292 atoms): 68 s on one shared H100.", "r²SCAN single point in our DFT code, 4 runs (292 atoms): 50 to 82 s each on 16 vCPUs (AMD EPYC, AMD EPYC 9755, Intel Xeon).", "r²SCAN relaxation of a reaction's end in our DFT code, 8 runs (292 atoms): 89 to 381 s each on 16 vCPUs (AMD EPYC, AMD EPYC 9755, Intel Xeon, Intel Xeon 6975P-C).", "r²SCAN elastic band in our DFT code, 3 runs (292 atoms): 1,407 to 1,509 s each on 16 vCPUs (AMD EPYC 9755, Intel Xeon 6975P-C).", "HSE06 relaxation in our DFT code (292 atoms): 342 s on 16 vCPUs (AMD EPYC).", "HSE06 single point with a search for lower states in our DFT code (292 atoms): 37 s on one H200.", "HSE06 relaxation of a reaction's end in our DFT code, 2 runs (292 atoms): 401 to 439 s each on 16 vCPUs (AMD EPYC, Intel Xeon).", "HSE06 elastic band in our DFT code (292 atoms): 5,773 s on 32 vCPUs (Intel Xeon).", "HSE06 single point with a search for lower states in our DFT code, 3 runs (292 atoms): 36 s each on one H100.", "HISS single point with a search for lower states in our DFT code, 3 runs (292 atoms): 49 to 50 s each on one H100.", "HISS single point with a search for lower states in our DFT code (292 atoms): 59 s on one H200.", "r²SCAN displacements of hydrogen in our DFT code, 3 runs (292 atoms): 160 to 173 s each on 16 vCPUs (AMD EPYC)."]}